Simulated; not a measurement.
{"formula": "SiP2", "space_group": "Pa-3", "property": "relaxed structure and ground state", "method": {"name": "PBE+D3", "program": "dft", "in_general": "The crystal is relaxed with density functional theory in a plane-wave PAW code, using PBE+D3, with spin. That is PBE, a GGA functional, with the D3(BJ) correction for dispersion forces. DFT starts from a learned potential's guess (PET-MAD or PET-OMat) where that lies near the starting structure, and from the starting structure too where the guess goes far. A few collinear magnetic orders are tried wherever a moment survives, and the relaxation keeps the starting symmetry unless such an order lowers it. All this is at 0 K, for perfectly ordered crystals, without zero-point energy, spin–orbit coupling or a Hubbard U."}, "structure": {"cell": {"a": 5.668}, "sites": [["Si", "4a", 0, 0, 0], ["P", "8c", 0.3901, 0.3901, 0.3901]], "relaxed_in": "PBE+D3", "starting_structure": "a measured one from the Crystallography Open Database", "before_relaxation": {"space_group": "Pa-3", "cell": {"a": 5.691}, "sites": [["Si", "4a", 0, 0, 0], ["P", "8c", 0.3906, 0.3906, 0.3906]]}}, "values": {"volume_Å3_per_atom": 15.18, "density_g_per_cm3": 3.28, "formation_energy_eV_per_atom": -0.232, "band_gap_eV": 0.0, "magnetic_order": "none"}, "measured": ["Measured at an unlisted temperature: a = 5.691 Å (Zeitschrift für Kristallographie 167, 1, 1984; COD 8104412). The relaxed volume is 1.2% smaller. In the measured cell, the relaxed fractional coordinates put every atom within 0.01 Å of its measured place."], "notes_on_the_results": {"notes": ["Relaxed SiP₂: space group Pa-3, 12 atoms in the primitive cell, 15.18 Å³ per atom, 3.28 g/cm³", "Neighbours: Si has 6 P at 2.38 Å [SiP₆ octahedron, angles 86 to 94°]. P has 1 P at 2.16 Å and 3 Si at 2.38 Å.", "Formation energy: −0.232 eV per atom, from Si (space group Fd-3m) and black P (space group Cmce; measured enthalpies start from red P or else from white P, which lies higher).", "Magnetism: no moments survive from a start with parallel spins.", "Band gap (PBE+D3): none, so it is a metal. Its electrons could fill whole bands, but these overlap the next by at least 0.82 eV. The density of states at the Fermi level, averaged over about 0.1 eV, is 0.14 per eV per atom."]}, "run_times": {"this_calculation": ["PBE+D3 single point, 4 runs (12 atoms): from 4 s (54 k-points, spin-polarised) to 5 s (250 k-points, spin-polarised, light settings) on 4 vCPUs (AMD EPYC), summing to 18 s.", "PBE+D3 relaxation (12 atoms, 250 k-points, 5 steps): 7 s on 4 vCPUs (AMD EPYC).", "PBE+D3 single point with band energies (12 atoms, 250 k-points, bands at 69 k-points): 7 s on 4 vCPUs (AMD EPYC).", "s-dftd3, D3 dispersion energies at several volumes (12 atoms): 1 s on 4 vCPUs (AMD EPYC).", "Together these used 2.2 vCPU-minutes."]}}